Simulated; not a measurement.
{"formula": "Ba2Zn3", "space_group": "Cmce", "property": "Bader charges", "method": {"name": "r²SCAN, with Bader's analysis of the density", "program": "our DFT code", "known_error": "In our tests on over 100 crystals, our DFT code's and VASP's mean charges of an element differed by 0.01 e in the median, and by about 0.3 e at most, in perchlorates, where our DFT code's match a calculation with all the electrons."}, "notes": ["Sites are numbered by element in the order of the structure's list, and are given only where an element's atoms differ by 0.05 e or more.", "A Bader charge is not an oxidation state: in a salt it's usually smaller, and in an alloy it also counts how the atoms share the space.", "Our own script averages the atoms' charges, and gives any maximum of the density on a bond between two like atoms of a non-metal or metalloid to those atoms.", "Electrons between the atoms, as in an electride, count as an atom's unless the density has a maximum there."], "caution": "The crystal's structure or ground state is in some doubt; see the notes after the results.", "structure": {"cell": {"a": 5.376, "b": 11.822, "c": 8.862}, "sites": [["Ba", "8f", 0, 0.1662, 0.4004], ["Zn", "4a", 0, 0, 0], ["Zn", "8e", 0.25, 0.4188, 0.25]], "relaxed_in": "r²SCAN", "starting_structure": "a calculated one from the Alexandria database"}, "values": {"mean_charges_e": {"Ba": 0.99, "Zn": -0.66}, "charges_of_unlike_sites_e": {"Zn1": -0.77, "Zn2": -0.61}, "mean_basin_volumes_Å3": {"Ba": 30.7, "Zn": 26.5}}, "ground_state": {"method": "r²SCAN", "program": "our DFT code", "energy_above_hull_meV_per_atom": 62, "magnetic_order": "none"}, "notes_on_the_results": {"notes": ["The remaining notes are on the crystal's structure and ground state.", "The crystal lies 62 meV per atom above another structure of this formula, one from Alexandria in space group Immm."]}, "run_times": {"this_property": ["Our DFT code, r²SCAN single point with Bader charges (10 atoms, 400 k-points): 21 s on 16 vCPUs (Intel Xeon)."]}}